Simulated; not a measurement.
{"formula": "Mg2NiPt", "space_group": "I4/mmm", "property": "Bader charges", "method": {"name": "r²SCAN, with Bader's analysis of the density", "program": "our DFT code", "known_error": "In our tests on over 100 crystals, our DFT code's and VASP's mean charges of an element differed by 0.01 e in the median, and by about 0.3 e at most, in perchlorates, where our DFT code's match a calculation with all the electrons."}, "notes": ["A Bader charge is not an oxidation state: in a salt it's usually smaller, and in an alloy it also counts how the atoms share the space.", "Our own script averages the atoms' charges, and gives any maximum of the density on a bond between two like atoms of a non-metal or metalloid to those atoms.", "Electrons between the atoms, as in an electride, count as an atom's unless the density has a maximum there.", "The values leave out spin–orbit coupling."], "structure": {"cell": {"a": 4.177, "c": 6.701}, "sites": [["Mg", "4d", 0, 0.5, 0.25], ["Ni", "2a", 0, 0, 0], ["Pt", "2b", 0, 0, 0.5]], "relaxed_in": "r²SCAN", "starting_structure": "a calculated one from the Alexandria database"}, "values": {"mean_charges_e": {"Mg": 1.59, "Ni": -0.82, "Pt": -2.37}, "mean_basin_volumes_Å3": {"Mg": 5.2, "Ni": 18.3, "Pt": 29.8}}, "ground_state": {"method": "r²SCAN", "program": "our DFT code", "energy_above_hull_meV_per_atom": 43, "magnetic_order": "none"}, "run_times": {"this_property": ["Our DFT code, r²SCAN single point with Bader charges (4 atoms, 3,888 k-points): 17 s on 4 vCPUs (AMD EPYC)."]}}